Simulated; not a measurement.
{"formula": "NaYIn4S8", "space_group": "R3m", "property": "band gap", "method": {"name": "HSE06, without phonons or spin–orbit coupling, but for the values that name the coupling", "program": "dft", "known_error": "In our tests on 150 semiconductors to which it gave 1 to 4 eV, HSE06 missed the measured gap by 0.3 eV on average, and was up to about 1 eV too narrow in ionic ones."}, "values": {"band_gap_eV": 1.46, "gap_type": "direct", "valence_top_at": "Γ", "conduction_bottom_at": "Γ", "least_direct_gap_eV": 1.46, "band_gap_with_spin_orbit_eV": 1.44}, "structure": {"cell": {"a": 7.791, "c": 19.314}, "sites": [["Na", "3a", 0, 0, 0], ["Y", "3a", 0, 0, 0.3657], ["In", "3a", 0, 0, 0.7489], ["In", "9b", 0.1584, 0.8416, 0.2082], ["S", "3a", 0, 0, 0.1339], ["S", "3a", 0, 0, 0.6134], ["S", "9b", 0.1575, 0.8425, 0.4599], ["S", "9b", 0.1759, 0.8241, 0.9485]], "relaxed_in": "r²SCAN", "starting_structure": "a calculated one from the Alexandria database"}, "ground_state": {"method": "r²SCAN", "program": "dft", "energy_above_hull_meV_per_atom": 51, "band_gap_eV": 1.04, "magnetic_order": "none"}, "notes_on_the_results": {"notes": ["The gap with spin–orbit coupling is HSE06's, less the 0.02 eV that the coupling takes from the gap in r²SCAN on this structure."]}, "run_times": {"this_property": ["HSE06 single point with band energies (14 atoms, 4×4×4 k-mesh, bands at 2 k-points): 75 s on 16 vCPUs (Intel Xeon).", "r²SCAN+SOC single point with band energies (14 atoms, 3×3×3 k-mesh, with a search for the band edges over many further k-points): 52 s on 16 vCPUs (Intel Xeon).", "Together these used 34 vCPU-minutes.", "Of these, the runs added for a study of the band edges with spin–orbit coupling (methods run: r²SCAN+SOC) used 14 vCPU-minutes.", "A calculation may also rest on runs that weren't added for it."]}}